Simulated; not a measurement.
{"material": "amorphous Al₈₂Hf₁₈ oxide", "family": "amorphous high-κ oxides", "design": {"base": "Al", "second": "Hf", "second_percent": 18, "third": null, "third_percent": 0, "fourth": null, "fourth_percent": 0, "nitrogen": 0}, "nominal_atomic_percent": {"Al": 31.66, "Hf": 6.95, "O": 61.39}, "method": "The learned potential PET-MAD-S 1.6 cooled 6 melts of about 101 atoms (starting temperature 3000 to 3300 K) at 66 to 73 K/ps, with its pressure corrected to DFT's, to 45% of their starting temperature, and then to 300 K in a few ps. r²SCAN+rVV10 then relaxed each glass's atoms and volume at 0 K. Springs kept the hot anions from pairing. So fast a quench leaves more disorder than a real glass has, and the composition may really crystallise or unmix. VASP then calculated the cells in r²SCAN+rVV10 at one k-point, without spin. A cell counts as relaxed if no force is over 0.15 eV/Å. A learned potential proposes how the ions follow a strain or a field, and directions in which it slides are pinned. That can leave one cell's modulus a fifth too high. The moduli are Voigt's averages, an upper bound. Neighbours are counted within 1.32 times the cation's usual distance to its three nearest anions, and their means are over the cations. The mean bond length averages each kind of bond's median. The formation energy is from the elements' crystals and molecules, whose runs had their own cutoff and k-meshes, with no correction. The electrons' responses are plain r²SCAN's. The spectrum is of independent electrons on a finer mesh, with the empty bands raised by HSE06's shift. Tauc's line is fitted where α is 30,000 to 200,000 per cm, and no gap is given where it ends well below the cells' lowest transitions. The index is at 633 nm, from ε∞ in a finite field, with that spectrum's dispersion.", "check_against_measurements": {"summary": "Against measurements on dense films and bulk glasses of oxides and oxynitrides, this method's mean error, and its root-mean-square error in a change, were: density 1% low and 5% (45 cases); Young's modulus 18% low and 21% (29 cases); index 1% high and 3% (34 cases); dielectric constant κ 3% low and 37% (76 cases); Tauc gap 13% low and 23% (31 cases, and 1 with no value). Over amorphous materials of all sorts, they were 1% high and 2% for 50 bond lengths, and 1% high and 13% for 53 coordination numbers. No formation energy or thermal conductivity was compared.", "properties": {"density": {"bar": "met", "least_change_taken_as_resolved": "12%"}, "Young's modulus": {"bar": "missed, with an error in a change of 21% (23% among films), against a bar of 11% and 64% for predicting no change", "least_change_taken_as_resolved": "26%"}, "refractive index": {"bar": "missed, with an error in a change of 4.1% among films, against a bar of 3.5% and 19% for predicting no change", "least_change_taken_as_resolved": "7%"}, "dielectric constant κ": {"bar": "missed, with an error in a change of 37% (45% among films), against a bar of 15% and 90% for predicting no change", "least_change_taken_as_resolved": "57%"}, "Tauc gap": {"bar": "missed, with an error in a change of 23%, against a bar of 9% and 39% for predicting no change", "least_change_taken_as_resolved": "26%"}, "mean bond length": {"bar": "missed, with an error in a change of 2.7% among films, against a bar of 2% and 22% for predicting no change", "least_change_taken_as_resolved": "4%"}, "mean coordination number": {"bar": "missed, with an error in a change of 13% (15% among films), against a bar of 10% and 69% for predicting no change", "least_change_taken_as_resolved": "17%"}}}, "density_g_per_cm3": {"mean": 4.641, "standard_error": 0.041, "cells": 6}, "youngs_modulus_gpa": {"mean": 166.442, "standard_error": 6.158, "cells": 6}, "refractive_index": {"mean": 1.762, "standard_error": 0.002, "cells": 4}, "static_dielectric_constant": {"mean": 10.359, "standard_error": 0.158, "cells": 4}, "tauc_gap_ev": {"mean": 5.844, "standard_error": 0.037, "cells": 4}, "mean_coordination": {"mean": 4.957, "standard_error": 0.048, "cells": 6}, "mean_bond_length_angstrom": {"mean": 1.882, "standard_error": 0.005, "cells": 6}, "formation_energy_ev_per_atom": {"mean": -3.326, "standard_error": 0.005, "cells": 6}, "reuss_lower_bound_on_youngs_modulus_gpa": 158.701, "neighbours": {"Al": {"O": {"number": 4.625, "median_distance_angstrom": 1.811}}, "Hf": {"O": {"number": 6.476, "median_distance_angstrom": 2.113}}, "O": {"Al": {"number": 2.387, "median_distance_angstrom": 1.811}, "Hf": {"number": 0.731, "median_distance_angstrom": 2.113}}}, "spectrum": {"note": "Near and below the gap it includes the defect states that so fast a quench leaves.", "photon_energy_ev": [4.8, 5.3, 5.8, 6.3, 6.8, 7.3, 7.8, 8.3, 8.8], "epsilon_2": [0.0, 0.0, 0.032, 0.129, 0.438, 0.88, 1.408, 1.936, 2.247]}, "notes_on_the_results": {"remarks": ["HSE06's highest filled and lowest empty levels at Γ, which may be a defect's, lie 5.51, 5.66, 5.49, 5.65 eV apart in the cells. It puts the six levels on each side of the gap 1.19 eV further apart, on average, than r²SCAN does.", "Tauc's line is fitted to the cells' mean r²SCAN spectrum of independent electrons, raised by that much, where α is 30,000 to 200,000 cm⁻¹. α first reaches 10,000 cm⁻¹ at 6.05 eV and 100,000 cm⁻¹ at 7.05 eV.", "The cells' own indices are 1.765, 1.763, 1.765, 1.757, and those cells' mean density is 4.588 g/cm³."]}, "run_times": ["melt and quench on the learned potential PET-MAD-S 1.6 (with VASP's single points, to correct its pressure), 6 runs (101 atoms): 6,317 to 6,946 s each on 4 vCPUs (AMD EPYC).", "r²SCAN+rVV10 relaxation in VASP, 6 runs (101 atoms): 208 to 394 s each on 16 vCPUs (AMD EPYC, Intel Xeon).", "r²SCAN response to a field in VASP, 4 runs (101 atoms): 672 to 1,228 s each on 16 vCPUs (AMD EPYC).", "r²SCAN+rVV10 force constants in VASP, 4 runs (101 atoms): 427 to 691 s each on 16 vCPUs (AMD EPYC, Intel Xeon).", "r²SCAN+rVV10 elastic constants in VASP, 6 runs (101 atoms): 571 to 875 s each on 16 vCPUs (AMD EPYC, Intel Xeon).", "HSE06 levels in VASP, 4 runs (101 atoms): 159 to 255 s each on 16 vCPUs (AMD EPYC).", "r²SCAN optical spectrum in VASP, 4 runs (101 atoms): 338 to 576 s each on 16 vCPUs (AMD EPYC)."]}